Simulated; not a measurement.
{"formula": "CsAuBr2Cl", "space_group": "I4/mmm", "property": "band gap", "method": {"name": "HSE06, without phonons or spin–orbit coupling, but for the values that name the coupling", "program": "dft", "known_error": "In our one test on a compound with trivalent Cu, Ag or Au, the mixed-valent AgO, HSE06's gap was a few tenths of an eV narrower than the measured one, though it often overstates other metals' gaps between d levels."}, "notes": ["HSE06's band edges were sought on its k-mesh, at points where the ground state's bands lie at or near their edges, and where its own levels pointed to a narrower gap. So a place that symmetry doesn't fix is usually taken from those bands, and is only rough.", "The change that spin–orbit coupling makes to the gap is from HSE06 made self-consistent with it.", "Coordinates of k are in the reciprocal axes of the conventional cell."], "structure": {"cell": {"a": 7.651, "c": 10.895}, "sites": [["Cs", "4d", 0, 0.5, 0.25], ["Au", "2a", 0, 0, 0], ["Au", "2b", 0, 0, 0.5], ["Br", "8h", 0.23, 0.23, 0], ["Cl", "4e", 0, 0, 0.2873]], "relaxed_in": "r²SCAN+rVV10", "starting_structure": "a calculated one, made by putting other elements into a structure from the Materials Project or the Crystallography Open Database and relaxing it with the learned potential PET-OMat"}, "values": {"band_gap_eV": 0.76, "gap_type": "indirect", "valence_top_at": "near k = (0.42, 0, 0.02)", "conduction_bottom_at": "near k = (0.49, 0, 0.08)", "least_direct_gap_eV": 0.8, "least_direct_gap_at": "near k = (0.46, 0, 0.03)", "band_gap_with_spin_orbit_eV": 0.73, "least_direct_gap_with_spin_orbit_eV": 0.77}, "ground_state": {"method": "r²SCAN+rVV10", "program": "dft", "energy_above_hull_meV_per_atom": 0, "band_gap_eV": 0.43, "band_gap_with_spin_orbit_eV": 0.4, "magnetic_order": "none"}, "notes_on_the_results": {"notes": ["At their nearest, the two edges' k-points lie 0.07 Å⁻¹ apart.", "In hindsight, the test on AgO probably shows no error of HSE06's."]}, "run_times": {"this_property": ["HSE06 single point with band energies, 2 runs (10 atoms): 10 s (16 k-points, bands at 3 k-points) and 20 s (75 k-points, bands at 4 k-points) on 16 vCPUs (AMD EPYC).", "HSE06+SOC single point with band energies (10 atoms, 16 k-points, bands at 3 k-points): 53 s on 16 vCPUs (AMD EPYC).", "Together these used 22 vCPU-minutes."]}}